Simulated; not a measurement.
{"formula": "ZnInON", "space_group": "Pca2_1", "property": "effective masses", "method": {"name": "r²SCAN without spin–orbit coupling or phonons, as the bare bands' conductivity masses, averaged over each edge's carriers at 300 K", "program": "The DFT code and BoltzTraP2 26.3.1"}, "notes": ["A carrier's mass is the harmonic mean over directions.", "The distance to the next band is the least at one k-point, among the states within 0.1 eV of the edge.", "The remaining notes are on the crystal's structure and ground state.", "The gap of an oxide of Zn, Cd, In or tetravalent Sn in r²SCAN is often half the real one."], "caution": "Some of these results are doubtful; see the notes after them.", "values": {"electron_mass_mₑ": 0.093, "electron_masses_by_direction_mₑ": {"along c": 0.084, "along a": 0.092, "along b": 0.11}, "electron_density_of_states_mass_mₑ": 0.085, "effective_density_of_conduction_states_at_300_K_per_cm3": 6.2e+17, "conduction_bottom_at": "Γ", "distance_to_the_next_conduction_band_eV": 3.3, "hole_mass_mₑ": 2.1, "hole_masses_by_direction_mₑ": {"along c": 1.5, "along a": 1.8, "along b": 5.2}, "hole_density_of_states_mass_mₑ": 3.3, "effective_density_of_valence_states_at_300_K_per_cm3": 1.5e+20, "valence_top_at": "Γ", "distance_to_the_next_valence_band_eV": 0.0}, "structure": {"cell": {"a": 5.875, "b": 6.817, "c": 5.464}, "sites": [["Zn", "4a", 0.0842, 0.1222, 0], ["In", "4a", 0.0801, 0.6324, 0.0019], ["O", "4a", 0.0925, 0.1096, 0.6263], ["N", "4a", 0.0721, 0.6387, 0.6116]], "relaxed_in": "r²SCAN", "starting_structure": "a calculated one from the Open Quantum Materials Database"}, "ground_state": {"method": "r²SCAN", "program": "dft", "energy_above_hull_meV_per_atom": 33, "magnetic_order": "none"}, "notes_on_the_results": {"notes": ["The gap of these bands, 0.52 eV, is well under HSE06's with spin–orbit coupling, 1.33, so a light band's mass is probably too light."], "on_the_method": {"known_error": "These bands' gap is far from HSE06's, which our tests don't cover, and a light band's mass can then be off by a factor of two or more."}}, "run_times": {"this_property": ["r²SCAN single point with band energies, 6 runs (16 atoms, 120 k-points): from 11 s (bands at 54 k-points) to 32 s (bands at 320 k-points) on 16 vCPUs, summing to 1.9 min.", "BoltzTraP2, band interpolation and Boltzmann transport (16 atoms, 5 bands, 429 irreducible k-points): 16 s on 4 vCPUs (AMD EPYC).", "Together these used 31 vCPU-minutes."]}}